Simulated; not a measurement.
{"formula": "TlV5S8", "space_group": "Cm", "property": "infrared spectrum", "method": {"name": "r²SCAN, from the harmonic vibrations at Γ and the Born charges, with those charges from Berry phases, and with the electronic permittivity in PBEsol+U (U = 2.4 eV on V)", "program": "dft", "known_error": "In our tests of r²SCAN on 200 measured infrared and Raman lines of 41 crystals, half of the frequencies were within 1.6% and nine in ten within 7%, soft ones worst, but no intensity was compared with a measurement; none of those tests was on a magnet."}, "notes": ["By symmetry, the optical modes are 26A′ + 13A″, seen in both Raman and infrared spectra.", "Only a few kinds of bond are examined in naming a mode's motion, so it may also stretch others.", "The lines are at their harmonic, transverse frequencies. Stability away from Γ wasn't calculated. Intensities are areas, averaged over directions and for a mole of the formula as it's written. A relative one has the largest as 100. Brackets give the direction of the field that is absorbed. Only the main shares of the kinetic energy are given.", "The values leave out spin–orbit coupling.", "The remaining notes are on the crystal's structure and ground state.", "r²SCAN can choose the wrong magnetic order, or give one to a crystal that really has none."], "caution": "The crystal's structure or ground state is in some doubt; see the notes after the results.", "structure": {"cell": {"a": 17.69, "b": 3.495, "c": 8.598, "beta": 105.21}, "sites": [["Tl", "2a", 0, 0, 0], ["V", "2a", 0.1534, 0, 0.4715], ["V", "2a", 0.2067, 0, 0.8414], ["V", "2a", 0.4902, 0, 0.4981], ["V", "2a", 0.7841, 0, 0.1401], ["V", "2a", 0.8462, 0, 0.5097], ["S", "2a", 0.0718, 0, 0.6522], ["S", "2a", 0.2595, 0, 0.3322], ["S", "2a", 0.3328, 0, 0.0032], ["S", "2a", 0.4116, 0, 0.6785], ["S", "2a", 0.58, 0, 0.3169], ["S", "2a", 0.6586, 0, 0.9797], ["S", "2a", 0.7372, 0, 0.6525], ["S", "2a", 0.9214, 0, 0.3272]], "relaxed_in": "r²SCAN", "starting_structure": "a calculated one from the Materials Project"}, "values": {"infrared_active_lines": 39, "strongest_line_cm-1": null}, "ground_state": {"method": "r²SCAN", "program": "dft", "energy_above_hull_meV_per_atom": 0, "magnetic_order": "ferrimagnetic"}, "notes_on_the_results": {"notes": ["HSE06 gave no electronic permittivity. The electrons, or their response, did not reach self-consistency. So PBEsol stood in for HSE06, with a U of 2.4 eV on V. In our tests PBEsol+U's value was 8 to 34% above HSE06's in seven magnets, and 81% in one with a narrow gap, so it doesn't compare well with another crystal's in HSE06. In r²SCAN the gap is only 0.29 eV, under the 0.3 eV that we ask of an infrared spectrum. So the spectrum's numbers are only as calculated, and none but the number of lines counts as a value.", "The Born charges, as means over directions and each element's atoms, are 2.50 for Tl, 1.50 for V and −1.25 for S. A line's dipole needn't follow from the mean Born charges, since their principal values run from 1.98 to 3.09 for Tl, from −0.37 to 3.17 for V and from −3.43 to 0.75 for S.", "The remaining notes are on the crystal's structure and ground state.", "The crystal's relaxation began in space group C2/m with 14 atoms in the primitive cell, and didn't keep that symmetry.", "Against the structure on which the magnetic orders were first compared, the lowest one's relaxation shifts atoms by up to 0.13 Å.", "Calculated moments can open a gap as narrow as this crystal's in one that is really a metal, as r²SCAN's do in TaSe₂, though a real gap may also be wider."]}, "run_times": {"this_property": ["r²SCAN finite-difference Γ-point phonons with their ground state (14 atoms, 192 k-points, spin-polarised): 33 min on 16 vCPUs (Intel Xeon).", "r²SCAN single point with Berry-phase polarisation, 57 runs (14 atoms, 605 k-points, spin-polarised): 50 s to 7.1 min each on 16 vCPUs, summing to 2.2 h.", "HSE06 single point (14 atoms, 40 k-points, spin-polarised): 59 s on 16 vCPUs (AMD EPYC).", "HSE06 DFPT permittivity and Born charges with their ground state, stopped by an error, 2 runs (14 atoms, 40 k-points, spin-polarised): 16 to 19 min each on 32 vCPUs (Intel Xeon).", "PBEsol+U single point, 16 runs (14 atoms, spin-polarised): from 16 s (24 k-points, light settings) to 1.9 min (60 k-points) on 4 vCPUs (Intel Xeon), summing to 13 min.", "PBEsol+U single point (14 atoms, 192 k-points, spin-polarised): 40 s on 16 vCPUs (Intel Xeon).", "PBEsol+U search for the lowest filling of the orbitals, 2 runs (14 atoms, 15 k-points, spin-polarised, light settings): 34 s to 3.2 min each on 4 vCPUs (Intel Xeon).", "PBEsol+U single point with band energies, 3 runs (14 atoms, 192 k-points, spin-polarised): from 40 s (bands at 15 k-points) to 81 s (bands at 275 k-points) on 16 vCPUs (Intel Xeon), summing to 3.2 min.", "PBEsol+U DFPT permittivity and Born charges with their ground state (14 atoms, 192 k-points, further k-points of its own for the field's response, spin-polarised): 15 min on 16 vCPUs (Intel Xeon).", "Together these used 70 vCPU-hours."]}}